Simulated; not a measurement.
{"series": "Ions by the loss of X from BX2, in the gas", "what_changes": "the ligand X", "about": "These values are gathered from the members' own records, and the series may have further members that aren't given here. A pair of members is compared in the methods that have both. The methods disagree on it if two put it in opposite orders, each by more than any stated margin, and it's otherwise too close to tell if one is within that margin. Signs are counted likewise. A percentage is null where the mean size is within the margin. Agreement between methods doesn't show that they're right.", "quantities": [{"quantity": "the threshold at 0 K of dissociative attachment, with the electron on what is lost, in eV", "methods_and_checks": ["A threshold is the least energy that an electron has to bring for the parts at rest, with no barrier or resonance calculated, and a negative one means that the step gives out energy. Single points in PySCF, in a triple-zeta basis with diffuse functions (quadruple zeta for CCSD(T)), on ωB97X-D3(BJ) structures, with a shared spin–orbit shift and, unless the value is vertical, zero-point energy. A member may never have been made. Each ion has the lowest form that any start reached. Other isomers weren't searched for, and may lie lower. Thresholds of attachment aren't checked against measurements."], "members": [{"member": "e⁻ + BH2 → BH + H⁻ (X = H)", "ωB97M-V": 2.7, "PBE0-D3(BJ)": 3.14, "r²SCAN-D4": 3.25, "B2GP-PLYP-D3(BJ)": 3.1, "CCSD(T)": 2.67}, {"member": "e⁻ + BMe2 → BMe + CH3⁻ (X = Me)", "ωB97M-V": 3.07, "PBE0-D3(BJ)": 3.52, "r²SCAN-D4": 3.56, "B2GP-PLYP-D3(BJ)": 3.28, "CCSD(T)": 2.99}, {"member": "e⁻ + BEt2 → BEt + C2H5⁻ (X = Et)", "ωB97M-V": 3.25, "PBE0-D3(BJ)": 3.7, "r²SCAN-D4": 3.72, "B2GP-PLYP-D3(BJ)": 3.45, "CCSD(T)": 3.19}, {"member": "e⁻ + B(CF3)2 → B(CF3) + CF3⁻ (X = CF3, trifluoromethyl)", "ωB97M-V": 1.4, "PBE0-D3(BJ)": 1.96, "r²SCAN-D4": 2.05, "B2GP-PLYP-D3(BJ)": 1.65, "CCSD(T)": 1.35}, {"member": "e⁻ + B(vinyl)2 → B(vinyl) + C2H3⁻ (X = vinyl, vinyl)", "note": "In the reference determinant of B2GP-PLYP-D3(BJ), B(vinyl)2 is a mixture of spins (⟨S²⟩ is 0.92, against 0.75 for a pure doublet), which makes B2GP-PLYP-D3(BJ) less sure.", "ωB97M-V": 3.33, "PBE0-D3(BJ)": 3.9, "r²SCAN-D4": 4.03, "B2GP-PLYP-D3(BJ)": 3.48, "CCSD(T)": 3.16}, {"member": "e⁻ + B(SiH3)2 → B(SiH3) + SiH3⁻ (X = SiH3, silyl)", "note": "B(SiH3) keeps 1 imaginary mode, of up to 205i cm⁻¹, which pushing the atoms that way didn't remove.", "ωB97M-V": 1.85, "PBE0-D3(BJ)": 2.22, "r²SCAN-D4": 2.12, "B2GP-PLYP-D3(BJ)": 2.13, "CCSD(T)": 1.78}, {"member": "e⁻ + BCl2 → BCl + Cl⁻ (X = Cl)", "ωB97M-V": -0.21, "PBE0-D3(BJ)": 0.25, "r²SCAN-D4": 0.33, "B2GP-PLYP-D3(BJ)": 0.01, "CCSD(T)": -0.23}, {"member": "e⁻ + BBr2 → BBr + Br⁻ (X = Br)", "ωB97M-V": -0.61, "PBE0-D3(BJ)": -0.17, "r²SCAN-D4": -0.1, "B2GP-PLYP-D3(BJ)": -0.37, "CCSD(T)": -0.64}, {"member": "e⁻ + BI2 → BI + I⁻ (X = I)", "ωB97M-V": -0.94, "PBE0-D3(BJ)": -0.5, "r²SCAN-D4": -0.46, "B2GP-PLYP-D3(BJ)": -0.66, "CCSD(T)": -0.96}, {"member": "e⁻ + B(NH2)2 → B(NH2) + NH2⁻ (X = NH2, amido)", "ωB97M-V": 3.14, "PBE0-D3(BJ)": 3.62, "r²SCAN-D4": 3.63, "B2GP-PLYP-D3(BJ)": 3.33, "CCSD(T)": 3.06}, {"member": "e⁻ + B(NMe2)2 → B(NMe2) + NMe2⁻ (X = NMe2, dimethylamido)", "ωB97M-V": 2.69, "PBE0-D3(BJ)": 3.06, "r²SCAN-D4": 3.02, "B2GP-PLYP-D3(BJ)": 2.87, "CCSD(T)": 2.71}, {"member": "e⁻ + B(OH)2 → B(OH) + OH⁻ (X = OH, hydroxo)", "ωB97M-V": 2.36, "PBE0-D3(BJ)": 2.8, "r²SCAN-D4": 2.86, "B2GP-PLYP-D3(BJ)": 2.51, "CCSD(T)": 2.31}, {"member": "e⁻ + B(OMe)2 → B(OMe) + OCH3⁻ (X = OMe, methoxo)", "ωB97M-V": 1.98, "PBE0-D3(BJ)": 2.35, "r²SCAN-D4": 2.38, "B2GP-PLYP-D3(BJ)": 2.18, "CCSD(T)": 2.01}, {"member": "e⁻ + B(OEt)2 → B(OEt) + OEt⁻ (X = OEt, ethoxo)", "ωB97M-V": 1.85, "PBE0-D3(BJ)": 2.21, "r²SCAN-D4": 2.23, "B2GP-PLYP-D3(BJ)": 2.04, "CCSD(T)": 1.89}, {"member": "e⁻ + B(OiPr)2 → B(OiPr) + OiPr⁻ (X = OiPr, isopropoxo)", "ωB97M-V": 1.8, "PBE0-D3(BJ)": 2.17, "r²SCAN-D4": 2.18, "B2GP-PLYP-D3(BJ)": 1.99, "CCSD(T)": 1.83}, {"member": "e⁻ + B(SH)2 → B(SH) + SH⁻ (X = SH, sulfanyl)", "ωB97M-V": 1.08, "PBE0-D3(BJ)": 1.57, "r²SCAN-D4": 1.63, "B2GP-PLYP-D3(BJ)": 1.33, "CCSD(T)": 1.03}], "agreement": {"margin": 0.05, "all methods": {"on_each_member's_sign": {"agree": 15, "disagree": 1}, "on_each_pair's_order": {"agree": 113, "disagree": 2, "too_close_to_tell": 5}}, "PBE0-D3(BJ) against ωB97M-V": {"on_each_member's_sign": {"agree": 15, "disagree": 1}, "on_each_pair's_order": {"agree": 116, "disagree": 0, "too_close_to_tell": 4}, "mean_difference": 0.441, "mean_absolute_difference_as_percent_of_the_mean_size": 21.9, "mean_absolute_difference_in_changes_between_members_as_percent_of_their_mean_size": 4.7}, "r²SCAN-D4 against ωB97M-V": {"on_each_member's_sign": {"agree": 15, "disagree": 1}, "on_each_pair's_order": {"agree": 116, "disagree": 0, "too_close_to_tell": 4}, "mean_difference": 0.481, "mean_absolute_difference_as_percent_of_the_mean_size": 23.8, "mean_absolute_difference_in_changes_between_members_as_percent_of_their_mean_size": 8.3}, "B2GP-PLYP-D3(BJ) against ωB97M-V": {"on_each_member's_sign": {"agree": 15, "disagree": 0, "too_close_to_tell": 1}, "on_each_pair's_order": {"agree": 113, "disagree": 0, "too_close_to_tell": 7}, "mean_difference": 0.224, "mean_absolute_difference_as_percent_of_the_mean_size": 11.1, "mean_absolute_difference_in_changes_between_members_as_percent_of_their_mean_size": 4.2}, "CCSD(T) against ωB97M-V": {"on_each_member's_sign": {"agree": 16, "disagree": 0}, "on_each_pair's_order": {"agree": 115, "disagree": 0, "too_close_to_tell": 5}, "mean_difference": -0.0369, "mean_absolute_difference_as_percent_of_the_mean_size": 2.6, "mean_absolute_difference_in_changes_between_members_as_percent_of_their_mean_size": 3.9}}}, {"quantity": "the threshold at 0 K of dissociative ionisation, in eV", "methods_and_checks": ["A threshold is the least energy that an electron has to bring for the parts at rest, with no barrier or resonance calculated, and a negative one means that the step gives out energy. Single points in PySCF, in a triple-zeta basis with diffuse functions (quadruple zeta for CCSD(T)), on ωB97X-D3(BJ) structures, with a shared spin–orbit shift and, unless the value is vertical, zero-point energy. A member may never have been made. Each ion has the lowest form that any start reached. Other isomers weren't searched for, and may lie lower. The check that follows covers only the members that are marked as within it. On 16 measured thresholds of dissociative ionisation (of halomethanes, three hydrides and three carbonyls), ωB97M-V is off by a mean of 0.25 eV (2.1%), which passes the limit of 3% that was set beforehand, as do its trends."], "members": [{"member": "e⁻ + BH2 → BH⁺ + H + 2 e⁻ (X = H)", "ωB97M-V": 13.2, "PBE0-D3(BJ)": 13.25, "r²SCAN-D4": 13.28, "B2GP-PLYP-D3(BJ)": 13.12, "CCSD(T)": 13.18}, {"member": "e⁻ + BMe2 → BMe⁺ + CH3 + 2 e⁻ (X = Me)", "ωB97M-V": 11.91, "PBE0-D3(BJ)": 11.98, "r²SCAN-D4": 11.78, "B2GP-PLYP-D3(BJ)": 11.84, "CCSD(T)": 11.91}, {"member": "e⁻ + BEt2 → BEt⁺ (rearranged) + C2H5 + 2 e⁻ (X = Et)", "note": "BEt⁺ has 1 new B–C contact at a bonding distance (1.81 Å). So this value isn't comparable with an intact ion's."}, {"member": "e⁻ + B(CF3)2 → B(CF3)⁺ + CF3 + 2 e⁻ (X = CF3, trifluoromethyl)", "ωB97M-V": 13.4, "PBE0-D3(BJ)": 13.36, "r²SCAN-D4": 13.26, "B2GP-PLYP-D3(BJ)": 13.37, "CCSD(T)": 13.4}, {"member": "e⁻ + B(vinyl)2 → B(vinyl)⁺ + C2H3 + 2 e⁻ (X = vinyl, vinyl)", "note": "In the reference determinant of B2GP-PLYP-D3(BJ), B(vinyl)2 is a mixture of spins (⟨S²⟩ is 0.92, against 0.75 for a pure doublet), which makes B2GP-PLYP-D3(BJ) less sure.", "ωB97M-V": 12.57, "PBE0-D3(BJ)": 12.69, "r²SCAN-D4": 12.59, "B2GP-PLYP-D3(BJ)": 12.43, "CCSD(T)": 12.46}, {"member": "e⁻ + B(SiH3)2 → B(SiH3)⁺ + SiH3 + 2 e⁻ (X = SiH3, silyl)", "ωB97M-V": 11.52, "PBE0-D3(BJ)": 11.61, "r²SCAN-D4": 11.53, "B2GP-PLYP-D3(BJ)": 11.44, "CCSD(T)": 11.44}, {"member": "e⁻ + BCl2 → BCl⁺ + Cl + 2 e⁻ (X = Cl)", "ωB97M-V": 13.32, "PBE0-D3(BJ)": 13.48, "r²SCAN-D4": 13.45, "B2GP-PLYP-D3(BJ)": 13.26, "CCSD(T)": 13.28}, {"member": "e⁻ + BBr2 → BBr⁺ + Br + 2 e⁻ (X = Br)", "ωB97M-V": 12.31, "PBE0-D3(BJ)": 12.55, "r²SCAN-D4": 12.53, "B2GP-PLYP-D3(BJ)": 12.34, "CCSD(T)": 12.34}, {"member": "e⁻ + BI2 → BI⁺ + I + 2 e⁻ (X = I)", "PBE0-D3(BJ)": 11.52, "r²SCAN-D4": 11.45, "B2GP-PLYP-D3(BJ)": 11.29, "CCSD(T)": 11.23}, {"member": "e⁻ + B(NH2)2 → B(NH2)⁺ + NH2 + 2 e⁻ (X = NH2, amido)", "ωB97M-V": 12.85, "PBE0-D3(BJ)": 12.94, "r²SCAN-D4": 12.79, "B2GP-PLYP-D3(BJ)": 12.82, "CCSD(T)": 12.86}, {"member": "e⁻ + B(NMe2)2 → B(NMe2)⁺ + NMe2 + 2 e⁻ (X = NMe2, dimethylamido)", "ωB97M-V": 11.58, "PBE0-D3(BJ)": 11.62, "r²SCAN-D4": 11.44, "B2GP-PLYP-D3(BJ)": 11.54, "CCSD(T)": 11.64}, {"member": "e⁻ + B(OH)2 → B(OH)⁺ + OH + 2 e⁻ (X = OH, hydroxo)", "ωB97M-V": 13.8, "PBE0-D3(BJ)": 13.87, "r²SCAN-D4": 13.82, "B2GP-PLYP-D3(BJ)": 13.78, "CCSD(T)": 13.85}, {"member": "e⁻ + B(OMe)2 → B(OMe)⁺ + OCH3 + 2 e⁻ (X = OMe, methoxo)", "ωB97M-V": 12.5, "PBE0-D3(BJ)": 12.54, "r²SCAN-D4": 12.45, "B2GP-PLYP-D3(BJ)": 12.51, "CCSD(T)": 12.6}, {"member": "e⁻ + B(OEt)2 → B(OEt)⁺ + OEt + 2 e⁻ (X = OEt, ethoxo)", "note": "OEt keeps 1 imaginary mode, of up to 64i cm⁻¹, which pushing the atoms that way didn't remove.", "ωB97M-V": 12.23, "PBE0-D3(BJ)": 12.26, "r²SCAN-D4": 12.18, "B2GP-PLYP-D3(BJ)": 12.25, "CCSD(T)": 12.38}, {"member": "e⁻ + B(OiPr)2 → B(OiPr)⁺ + OiPr + 2 e⁻ (X = OiPr, isopropoxo)", "ωB97M-V": 12.16, "PBE0-D3(BJ)": 12.2, "r²SCAN-D4": 12.08, "B2GP-PLYP-D3(BJ)": 12.17, "CCSD(T)": 12.3}, {"member": "e⁻ + B(SH)2 → B(SH)⁺ + SH + 2 e⁻ (X = SH, sulfanyl)", "ωB97M-V": 12.5, "PBE0-D3(BJ)": 12.68, "r²SCAN-D4": 12.61, "B2GP-PLYP-D3(BJ)": 12.47, "CCSD(T)": 12.48}]}, {"quantity": "the threshold at 0 K of dissociative attachment, with the electron on what remains, in eV", "methods_and_checks": ["A threshold is the least energy that an electron has to bring for the parts at rest, with no barrier or resonance calculated, and a negative one means that the step gives out energy. Single points in PySCF, in a triple-zeta basis with diffuse functions (quadruple zeta for CCSD(T)), on ωB97X-D3(BJ) structures, with a shared spin–orbit shift and, unless the value is vertical, zero-point energy. A member may never have been made. Each ion has the lowest form that any start reached. Other isomers weren't searched for, and may lie lower. Thresholds of attachment aren't checked against measurements."], "members": [{"member": "e⁻ + BH2 → BH⁻ + H (X = H)", "ωB97M-V": 3.32, "PBE0-D3(BJ)": 3.34, "r²SCAN-D4": 3.4, "B2GP-PLYP-D3(BJ)": 3.46, "CCSD(T)": 3.29}, {"member": "e⁻ + B(CF3)2 → B(CF3)⁻ + CF3 (X = CF3, trifluoromethyl)", "ωB97M-V": 2.23, "PBE0-D3(BJ)": 2.24, "r²SCAN-D4": 2.16, "B2GP-PLYP-D3(BJ)": 2.27, "CCSD(T)": 2.15}, {"member": "e⁻ + B(vinyl)2 → B(vinyl)⁻ + C2H3 (X = vinyl, vinyl)", "note": "In the reference determinant of B2GP-PLYP-D3(BJ), B(vinyl)2 is a mixture of spins (⟨S²⟩ is 0.92, against 0.75 for a pure doublet), which makes B2GP-PLYP-D3(BJ) less sure.", "ωB97M-V": 3.41, "PBE0-D3(BJ)": 3.61, "r²SCAN-D4": 3.53, "B2GP-PLYP-D3(BJ)": 3.48, "CCSD(T)": 3.29}, {"member": "e⁻ + B(SiH3)2 → B(SiH3)⁻ + SiH3 (X = SiH3, silyl)", "ωB97M-V": 2.39, "PBE0-D3(BJ)": 2.38, "r²SCAN-D4": 2.23, "B2GP-PLYP-D3(BJ)": 2.45, "CCSD(T)": 2.27}, {"member": "e⁻ + BCl2 → BCl⁻ + Cl (X = Cl)", "ωB97M-V": 3.51, "PBE0-D3(BJ)": 3.65, "r²SCAN-D4": 3.7, "B2GP-PLYP-D3(BJ)": 3.59, "CCSD(T)": 3.42}, {"member": "e⁻ + BBr2 → BBr⁻ + Br (X = Br)", "ωB97M-V": 2.49, "PBE0-D3(BJ)": 2.73, "r²SCAN-D4": 2.79, "B2GP-PLYP-D3(BJ)": 2.65, "CCSD(T)": 2.45}, {"member": "e⁻ + BI2 → BI⁻ + I (X = I)", "ωB97M-V": 1.44, "PBE0-D3(BJ)": 1.74, "r²SCAN-D4": 1.75, "B2GP-PLYP-D3(BJ)": 1.66, "CCSD(T)": 1.43}, {"member": "e⁻ + B(OEt)2 → B(OEt)⁻ (as loosely held pieces) + OEt (X = OEt, ethoxo)", "note": "B(OEt)⁻ has 1 stretched or broken C–O bond (3.29 Å). Without the long bond, its pieces are BO (Hirshfeld charge -0.92) and C2H5 (Hirshfeld charge -0.08). So this value isn't comparable with an intact ion's. OEt keeps 1 imaginary mode, of up to 64i cm⁻¹, which pushing the atoms that way didn't remove.", "ωB97M-V": 2.61, "PBE0-D3(BJ)": 2.83, "r²SCAN-D4": 2.68, "B2GP-PLYP-D3(BJ)": 2.76, "CCSD(T)": 2.71}, {"member": "e⁻ + B(SH)2 → B(SH)⁻ + SH (X = SH, sulfanyl)", "ωB97M-V": 2.97, "PBE0-D3(BJ)": 3.11, "r²SCAN-D4": 3.07, "B2GP-PLYP-D3(BJ)": 3.05, "CCSD(T)": 2.89}], "agreement": {"margin": 0.05, "all methods": {"on_each_member's_sign": {"agree": 9, "disagree": 0}, "on_each_pair's_order": {"agree": 33, "disagree": 1, "too_close_to_tell": 2}}, "PBE0-D3(BJ) against ωB97M-V": {"on_each_member's_sign": {"agree": 9, "disagree": 0}, "on_each_pair's_order": {"agree": 35, "disagree": 0, "too_close_to_tell": 1}, "mean_difference": 0.14, "mean_absolute_difference_as_percent_of_the_mean_size": 5.3, "mean_absolute_difference_in_changes_between_members_as_percent_of_their_mean_size": 16.9}, "r²SCAN-D4 against ωB97M-V": {"on_each_member's_sign": {"agree": 9, "disagree": 0}, "on_each_pair's_order": {"agree": 35, "disagree": 1}, "mean_difference": 0.104, "mean_absolute_difference_as_percent_of_the_mean_size": 5.7, "mean_absolute_difference_in_changes_between_members_as_percent_of_their_mean_size": 23.1}, "B2GP-PLYP-D3(BJ) against ωB97M-V": {"on_each_member's_sign": {"agree": 9, "disagree": 0}, "on_each_pair's_order": {"agree": 35, "disagree": 0, "too_close_to_tell": 1}, "mean_difference": 0.111, "mean_absolute_difference_as_percent_of_the_mean_size": 4.1, "mean_absolute_difference_in_changes_between_members_as_percent_of_their_mean_size": 8.8}, "CCSD(T) against ωB97M-V": {"on_each_member's_sign": {"agree": 9, "disagree": 0}, "on_each_pair's_order": {"agree": 35, "disagree": 0, "too_close_to_tell": 1}, "mean_difference": -0.0522, "mean_absolute_difference_as_percent_of_the_mean_size": 2.7, "mean_absolute_difference_in_changes_between_members_as_percent_of_their_mean_size": 9.7}}}]}